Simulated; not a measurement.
{"formula": "BaAgZr2F11", "space_group": "I4_1/a", "property": "vacancy", "of": {"defect": "Zr vacancy", "charge": 0}, "method": {"name": "r²SCAN supercell, relaxed in a fixed cell", "program": "dft", "known_error": "In 25 pure metals the vacancy's energy was 0.3 eV from the measured one on average and up to 1.1 eV off, and five vacancies other than O's in compounds with a gap were 0.2 to 1.1 eV too low; no alloy or metallic compound was checked, and of magnetic compounds only two oxides, whose O vacancies were 0.3 and 0.9 eV too high."}, "notes": ["Only the neutral defect was calculated, though in a crystal with a gap a charged one may cost less.", "The remaining notes are on the crystal's structure and ground state.", "r²SCAN puts Cu's and Ag's filled d levels too high, so such a compound's gap is typically 1 to 2 eV too narrow, and can close."], "values": {"formation_energy_with_its_atom_put_in_its_element_eV": null, "element_as": null, "change_of_net_moment_muB": null}, "structure": {"origin_choice": 2, "cell": {"a": 8.228, "c": 24.222}, "sites": [["Ag", "8e", 0, 0.25, 0.0042], ["Ba", "8e", 0, 0.25, 0.5373], ["Zr", "16f", 0.1407, 0.0351, 0.8739], ["F", "8e", 0, 0.25, 0.372], ["F", "16f", 0.0695, 0.0436, 0.0764], ["F", "16f", 0.0714, 0.036, 0.1738], ["F", "16f", 0.1077, 0.4327, 0.4516], ["F", "16f", 0.123, 0.4452, 0.2999], ["F", "16f", 0.1148, 0.4418, 0.6282]], "relaxed_in": "r²SCAN", "starting_structure": "a guess, made by putting other elements into another crystal's structure, and relaxing or resizing it with learned potentials"}, "ground_state": {"method": "r²SCAN", "program": "dft", "energy_above_hull_meV_per_atom": 0, "magnetic_order": "none"}, "notes_on_the_results": {"notes": ["Its energy isn't settled. Of the 78 atoms over 5.0 Å away, it moves 2 by more than the 0.5 Å that is allowed. The largest such move is F's 0.59 Å, so the supercell may be too small for it, or the crystal unstable. The electrons or holes that it frees crowd the bands of so small a supercell, which can make its energy far too high. In a supercell of 120 atoms that repeats every 11.6 Å, the calculation gave 15.71 eV for the vacancy, against ω-Zr (space group P6/mmm, lower in r²SCAN than its usual form). That is after 2.54 eV was taken off, by an estimate, for electrons or holes that crowd the bands. A lone vacancy's energy in this crystal may be very different, so nothing here counts as a value. A learned potential (PET-OMat) gave DFT its first guess. Ten further starting structures for DFT had a new bond or two between the vacancy's anions, or one anion moved into the empty site. Those gave no clearly lower form."]}, "run_times": {"this_property": ["The learned potential PET-OMat, relaxations of a supercell with a vacancy (119 atoms, 1 defect position): 2.8 min on 16 vCPUs (Intel Xeon).", "r²SCAN relaxation in a fixed cell, 27 runs (6 k-points): from 2.3 min (120 atoms, 10 steps) to 42 min (119 atoms, spin-polarised, 10 steps) on 16 vCPUs, summing to 3.3 h.", "r²SCAN single point, 30 runs: from 26 s (60 atoms, 24 k-points) to 5.9 min (119 atoms, 6 k-points, spin-polarised) on 16 vCPUs (Intel Xeon), summing to 88 min.", "r²SCAN single point (60 atoms, 12 k-points): 34 s on 4 vCPUs (Intel Xeon).", "Together these used 77 vCPU-hours.", "Its runs, timed or not, include those on the perfect crystal, but not any shared ones behind its element's energy."]}}